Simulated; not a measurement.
{"formula": "TlHfS2Cl", "space_group": "P2_1/m", "property": "orbital make-up of the electronic states", "method": {"name": "r²SCAN+rVV10, with Löwdin's projections of the states", "program": "our DFT code", "known_error": "In our tests on 61 crystals, our DFT code and VASP agreed within 0.05 eV on a centre and 1 point on a share nine times in ten, but another choice of orbitals often changes a share by 10 to 60% of itself, and typically moves a centre by 0.1 eV, or by 0.3 for an early metal's d and 0.7 for a metal's p."}, "notes": ["Our DFT code projects the states on free atoms' orbitals, made orthogonal by Löwdin's method, and our own script averages over energy, so counts and shares are approximate.", "A shell's centre is the mean energy of the middle 80% of its filled states, over all its element's atoms, and its marks are the means around their 10% and 90% points. Its count includes its share of the bonds, so a formally empty shell has one too.", "Energies are from the valence-band top, and states are counted down to −17 eV. A shell may have gaps between its marks, so its centre is a mean and needn't be a level. Weight in a distant band can pull a mark far out, and the centre too.", "The shares of the highest filled and the lowest empty state are means over any states that are degenerate with them. Those within 0.3 eV can differ, since a flatter band nearby can outweigh that state.", "The rest of the states lies in shells that aren't named, such as most elements' outer s, or in no orbital, as between the atoms. Most metals' empty p shells aren't projected on, so their neighbours' counts and shares take in part of that weight.", "These states are calculated without spin–orbit coupling, which would split Hf 5d and Tl 6p.", "The remaining notes are on the crystal's structure and ground state.", "The gap in r²SCAN+rVV10 is typically 20 to 30% too narrow, by our tests."], "structure": {"cell": {"a": 8.332, "b": 3.678, "c": 8.804, "beta": 107.52}, "sites": [["Tl", "2e", 0.1956, 0.25, 0.2634], ["Hf", "2e", 0.683, 0.25, 0.1444], ["S", "2e", 0.127, 0.25, 0.8879], ["S", "2e", 0.5315, 0.25, 0.8425], ["Cl", "2e", 0.7894, 0.25, 0.4337]], "relaxed_in": "r²SCAN+rVV10", "starting_structure": "a calculated one from the Alexandria database"}, "values": {"filled_shells": {"Tl 6s": {"electrons_per_atom": 1.9, "centre_eV": -3.92, "lower_mark_eV": -5.8, "upper_mark_eV": -1.0}, "Tl 6p": {"electrons_per_atom": 0.8, "centre_eV": null, "lower_mark_eV": null, "upper_mark_eV": -1.4}, "Hf 5d": {"electrons_per_atom": 2.5, "centre_eV": null, "lower_mark_eV": null, "upper_mark_eV": -1.6}, "S 3p": {"electrons_per_atom": 4.6, "centre_eV": -2.36, "lower_mark_eV": -4.4, "upper_mark_eV": -0.8}, "Cl 3p": {"electrons_per_atom": 5.4, "centre_eV": -2.88, "lower_mark_eV": -4.4, "upper_mark_eV": -1.5}}, "shares_within_0.3_eV_of_the_valence_band_top_percent": {"S 3p": 75, "Tl 6s": 15, "Cl 3p": 5, "Hf 5d": 2, "Tl 6p": 1, "the rest": 2}, "shares_within_0.3_eV_of_the_conduction_band_bottom_percent": {"Hf 5d": 73, "S 3p": 14, "Tl 6p": 3, "the rest": 10}, "shares_of_the_highest_filled_state_percent": {"S 3p": 78, "Tl 6s": 15, "Cl 3p": 4, "Tl 6p": 1, "Hf 5d": 1, "the rest": 2}, "shares_of_the_lowest_empty_state_percent": {"Hf 5d": 77, "S 3p": 11, "Tl 6p": 4, "the rest": 9}}, "ground_state": {"method": "r²SCAN+rVV10", "program": "our DFT code", "energy_above_hull_meV_per_atom": 7, "magnetic_order": "none"}, "notes_on_the_results": {"notes": ["Part of Tl 6p lies far down, among the s bands, which pull its lower mark down to −13.4 eV, and can pull its centre too, which comes out at −5.17 eV, so neither is given as a value.", "Part of Hf 5d lies far down, among the s bands, which pull its lower mark down to −11.8 eV, and can pull its centre too, which comes out at −3.95 eV, so neither is given as a value."]}, "run_times": {"this_property": ["Our DFT code, r²SCAN+rVV10 single point with density of states (10 atoms, 84 k-points, 735-point k-mesh for the density of states): 31 s on 16 vCPUs (Intel Xeon)."]}}